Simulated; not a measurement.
{"fragment": "Al(N(CH3)2)3", "formula": "AlC6H18N3", "covered_by": "CO*, 14 in the cell, or 8.5 a nm²", "face": "NiAl(110)", "about": "Part of a network of reactions for the thermal atomic layer deposition of NiAl on itself. The slab was cut from the crystal at rev-vdW-DF2's lattice (a = 2.881 Å), and is 6.2 Å thick, with its lowest 50% of atoms held and Al and Ni outermost. In rev-vdW-DF2 it had the lowest surface energy of 8 endings of 5 low-index faces that aren't polar, each in its smallest cell, at chemical potentials midway between those of the film's equilibria with its two neighbouring solids. In rev-vdW-DF2's tests of this slab with Cl, CO and an adatom, a finer k-mesh than the energies' moved an energy of adsorption by up to 0.02 eV (1.2%), a wider cell (where the site was the same) by 0.01 eV (1.1%), and more held layers by 0.04 eV (2.9%), where the percentages are of those energies' mean size.", "method": "Plane-wave PAW DFT in our DFT code. rev-vdW-DF2 made the structures and vibrations, from starts that learned potentials proposed, and r²SCAN+rVV10, optB88-vdW and RPBE are single points on those structures. optB88-vdW is close kin to rev-vdW-DF2, so their agreement shows little. RPBE has no dispersion, so it binds large fragments too weakly, to the slab and to each other. A star marks what is adsorbed. Energies are electronic, with no zero-point energy unless they say so. PET-MAD ran with D3 dispersion. The slab is Al56Ni56, with its lowest 56 atoms held, in a cell of 1.64 nm² by 30 Å, with a dipole correction. Its k-mesh is 2×2 shifted for structures and 3×3 for energies, which are extrapolated from a Gaussian smearing of 0.2 eV. Each energy had a search for lower electronic states. rev-vdW-DF2's also tested for a magnet, and the other methods have spin only where it found one. In a bond or a structure the slab's atoms are marked (s) and the layer's (l), and z is from the slab's highest atom under the layer alone. Atoms count as bonded within 1.22 times the sum of their covalent radii plus 0.1 Å, and hollows of different stacking aren't told apart. Wavenumbers are with the slab held still, so by the reduced mass the stretch of a bond to one of its atoms is too low, by up to about half where that atom is much the lighter. The layer is held still too, so the stretch of a heavy atom's bond to one of its light atoms can be several times too low. The layer's copies are spectators, and whatever the equation names is added to them. Every structure has that same count, which stay whole on the slab but are arranged anew, and its energy is taken against the layer alone, as its own search arranged it, which needn't be the lowest way. What is added can squeeze the spectators into the rest of a small cell, which can cost more than on a wide face at this coverage. Only a metal atom that is added, bare or in a complex, may bond to spectators, and not if one of its ligands is their like. Any other bond to one counts as another species, and so as another step. Whether such a layer would form, or last at a process's temperature, isn't tested here.", "the_layer_alone_in_rev-vdW-DF2": {"copies_by_their_bonds": {"C to 1 Ni": 14}}, "known_errors": ["Against 9 binding energies of H, O and small molecules on Ru, Rh and Ir, derived from measurements, the mean absolute error was 0.33 eV (29% of the mean size) in rev-vdW-DF2, 0.49 (43%) in r²SCAN+rVV10, 0.33 (29%) in optB88-vdW and 0.29 (25%) in RPBE. In rev-vdW-DF2, all of them were too strong. RPBE's error is mostly that of NH₃ and two alkanes, which it binds too weakly or not at all. In rev-vdW-DF2, 7 differences between them of over 0.2 eV (0.61 on average) were 25% off, and 100% had the right sign. So rev-vdW-DF2 missed our pass mark (0.2 eV and 25%, with differences under 50% off and 85% right in sign). Trends between faces are barely tested. No measured case had a halogen, a precursor or a large ligand, or was on Mo or a compound.", "In all 26 whole reactions that were checked against tabulated enthalpies (of metal halides, carbonyls and RuO₄), all four methods put the way from the gaseous precursor to the film too far uphill, by a mean 1.6 to 1.9 eV a molecule (47% to 57% of the mean size). Their spread doesn't show this error, and how it's shared among the steps is unknown.", "That check is of clean faces. Among spectators only two values were checked, water's binding among O on Ru and CO's barrier to burning among O on Rh (with 0.44 of a layer, against the measured 0.5), and the mean absolute error was 0.18 eV (20% of the mean size) in rev-vdW-DF2, 0.33 (37%) in r²SCAN+rVV10, 0.18 (21%) in optB88-vdW and 0.27 (30%) in RPBE. These are too few for a pass.", "A lower arrangement may exist. A fragment that is no step's reactant has seldom had such a start.", "Of 161 random states and tops on covered faces, a search twice as long from another seed found one lower by over 0.1 eV for 29 (18%), by 1.12 eV at most, and only a higher one for 25. It found one for 1 of the 2 that had none.", "In 14 random cases with no spin in the narrower cells, VASP's r²SCAN+rVV10 gave the saddles' heights over their two ends within 0.008 eV of this program's on average (1.0% of their mean size), and 0.04 eV at worst."], "search": "The learned potential PET-MAD relaxed 56 starts, and then 48 changes to the lowest. The starts brought the free molecule down onto the layer or into a hole in it, or took its poses from the clean face, so a lower form may lie behind a barrier. Some were set aside, as two spectators came within bonding distance (2 starts); one of the slab's atoms left its site (1 start). Another learned potential relaxed the lowest again. DFT relaxed 4 of the proposed structures.", "reaction": "Al(N(CH3)2)3(g) → Al(N(CH3)2)3*", "its_energy_eV": {"covered": {"rev-vdW-DF2": -0.66, "r²SCAN+rVV10": -0.69, "optB88-vdW": -0.94, "RPBE": 0.4, "range": "1.34 eV, 199% of their mean size (0.28 eV without RPBE)", "signs": "differ, but only by RPBE's"}, "clean": {"rev-vdW-DF2": -2.57, "r²SCAN+rVV10": -2.76, "optB88-vdW": -2.69, "RPBE": -0.75}}, "rise_from_the_clean_face_eV": {"rev-vdW-DF2": 1.91, "r²SCAN+rVV10": 2.07, "optB88-vdW": 1.75, "RPBE": 1.16, "range": "0.91 eV, 53% of their mean size (0.32 eV without RPBE)", "signs": "agree"}, "in_rev-vdW-DF2": {"bonded": "it lies clear of the slab", "bonded_on_the_clean_face": "Al to 2 Al and 1 Ni; N to 1 Al (×2)", "bonds_to_the_slab_Å": "none, and the nearest contact is 3.95 Å", "own_bonds_Å": {"Al1–N6": 1.79, "C2–N6": 1.45, "N6–C7": 1.45, "Al1–N15": 1.8, "C11–N15": 1.45, "N15–C16": 1.45, "Al1–N24": 1.8, "C20–N24": 1.45, "N24–C25": 1.45}, "bader_charge_e": 0.38, "bader_charges_e": {"Al1": 2.41, "C2": 0.35, "N6": -1.39, "C7": 0.35, "C11": 0.36, "N15": -1.38, "C16": 0.35, "C20": 0.35, "N24": -1.38, "C25": 0.35}, "work_function_eV": {"the_layer_alone": 5.54, "with_it": 4.9}, "wavenumbers_cm-1": "30 37 41 54 63 69 85 88 104 114 124 127 178 182 187 227 233 236 239 249 256 284 296 299 310 384 387 526 656 659 966 969 984 1050 1054 1054 1072 1073 1076 1115 1117 1118 1155 1164 1165 1241 1241 1252 1391 1394 1395 1413 1414 1418 1419 1419 1426 1429 1435 1438 1444 1447 1447 1464 1467 1468 2853 2855 2864 2868 2868 2870 2881 2894 2897 2900 2901 2905 2998 3001 3002 3007 3019 3028", "to_the_nearest_spectators_Å": ["H3–O(l) 2.51", "H5–O(l) 2.56", "Al1–O(l) 2.58"], "structure_Å": "Al1 0.00 0.00 5.47; C2 2.83 0.41 5.28; H3 2.47 1.36 4.86; H4 3.49 0.65 6.14; H5 3.46 -0.08 4.52; N6 1.73 -0.44 5.68; C7 2.18 -1.70 6.25; H8 2.77 -2.28 5.52; H9 1.33 -2.31 6.58; H10 2.83 -1.52 7.13; C11 0.26 2.83 6.02; H12 -0.39 3.43 6.68; H13 0.66 3.51 5.25; H14 1.10 2.45 6.62; N15 -0.49 1.73 5.43; C16 -1.61 2.18 4.63; H17 -1.27 2.75 3.74; H18 -2.27 2.86 5.20; H19 -2.22 1.33 4.28; C20 -2.59 -0.98 6.20; H21 -2.66 0.06 6.54; H22 -3.40 -1.17 5.48; H23 -2.77 -1.64 7.08; N24 -1.28 -1.25 5.62; C25 -1.16 -2.61 5.14; H26 -1.93 -2.84 4.37; H27 -0.17 -2.78 4.68; H28 -1.29 -3.35 5.95; O(l) 1.50 2.55 2.87; O(l) 4.60 -1.69 2.88; O(l) -0.05 -0.07 2.89"}, "notes": ["Al(N(CH3)2)3* is bound differently on the clean face (Al to 2 Al and 1 Ni; N to 1 Al (×2)), so the two faces' values are of unlike states."], "run_times": ["a search for a fragment's layers with the learned potential PET-MAD (168 atoms): 5,834 s on 16 vCPUs (AMD EPYC).", "anneals by molecular dynamics, and relaxations with a learned potential, and not DFT (140 atoms): 83 s on one shared H100.", "relaxations with a learned potential, and not DFT, 2 runs (140 to 168 atoms): 2 s each on one shared H100.", "rev-vdW-DF2 relaxation of a slab in our DFT code, 8 runs (140 to 168 atoms): 214 to 885 s each on 16 vCPUs (AMD EPYC, Intel Xeon).", "rev-vdW-DF2 single point on a slab in our DFT code, with a search for lower electronic states, 3 runs (140 atoms): 140 to 1,293 s each on 16 vCPUs (Intel Xeon).", "a search for a fragment's poses with the learned potential PET-MAD (140 atoms): 2,565 s on 16 vCPUs (AMD EPYC).", "a search for a fragment's poses among spectators with the learned potential PET-MAD (168 atoms): 1,339 s on 16 vCPUs (Intel Xeon).", "r²SCAN+rVV10 single point on a slab in our DFT code, with a search for lower electronic states, 2 runs (140 to 168 atoms): 426 to 1,178 s each on 16 vCPUs (AMD EPYC, Intel Xeon).", "optB88-vdW single point on a slab in our DFT code, with a search for lower electronic states, 2 runs (140 to 168 atoms): 108 to 363 s each on 16 vCPUs (AMD EPYC, Intel Xeon).", "RPBE single point on a slab in our DFT code, with a search for lower electronic states, 2 runs (140 to 168 atoms): 156 to 198 s each on 16 vCPUs (Intel Xeon).", "a run of our DFT code that needed more memory (168 atoms): 886 s on 16 vCPUs (AMD EPYC).", "rev-vdW-DF2 single point on a slab in our DFT code, with a search for lower electronic states (168 atoms): 528 s on 32 vCPUs (Intel Xeon).", "rev-vdW-DF2 force constants of an adsorbate by finite differences in our DFT code, 5 runs (168 atoms): 1,269 to 3,752 s each on 16 vCPUs (AMD EPYC, Intel Xeon)."]}